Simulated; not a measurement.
{"formula": "Co3Sb4O6F6", "space_group": "R3", "property": "lattice thermal conductivity", "of": {"temperature_K": 600}, "method": {"name": "the phonons' Boltzmann equation with three-phonon, four-phonon and isotope scattering but none by spins, and wave-like tunnelling between branches, on forces from r²SCAN+U", "program": "The DFT code, phono3py 4.13 and FourPhonon 1.3, with our own scripts for the force constants", "known_error": "In our tests near 300 K, some in PBEsol, crystals that were too anharmonic for this method or had imaginary modes came out at 0.3 to 4 times the measured value."}, "notes": ["Those differ slightly, which adds to the error of any difference between the runs, and can by itself fail a check.", "The forces are those of the antiferromagnetic state that was calculated, at 0 K. Heat that the spins carry is left out, and so is their scattering of phonons. That scattering would lower the lattice's part, above all where the spins are disordered. In our test at 300 K, MnF₂, MnO and MnTe, and NiO and Fe₂O₃ with a U, came out at 0.7 to 1.4 times their measured conductivities, but Cr₂O₃ at 3.4 times.", "An element's sites are numbered in the order in which the structure lists them.", "Wavevectors q are in the reciprocal axes of the conventional cell. After ≡ comes the shortest equivalent one.", "The values leave out spin–orbit coupling.", "The remaining notes are on the crystal's structure and ground state.", "In our tests on oxides, the gap in r²SCAN with a U missed measured ones by 0.5 eV on average, and was about as often too wide as too narrow.", "r²SCAN+U can choose the wrong magnetic order, or give one to a crystal that really has none.", "With a U, an order of the d orbitals can distort a crystal far more than it really does."], "caution": "Some of these results are doubtful; see the notes after them.", "structure": {"cell": {"a": 11.527, "c": 7.123}, "sites": [["Co", "9b", 0.0004, 0.5031, 0], ["Sb", "3a", 0, 0, 0.3226], ["Sb", "9b", 0.0954, 0.2143, 0.8965], ["O", "9b", 0.0667, 0.1656, 0.1686], ["O", "9b", 0.1666, 0.0928, 0.8364], ["F", "9b", 0.0161, 0.2552, 0.533], ["F", "9b", 0.0934, 0.6853, 0.1306]], "relaxed_in": "r²SCAN+U (U = 2.3 eV on Co)", "starting_structure": "a measured one from the Crystallography Open Database"}, "values": {"conductivity_W_per_m_K": null}, "ground_state": {"method": "r²SCAN+U", "program": "dft", "energy_above_hull_meV_per_atom": 0, "magnetic_order": "antiferromagnetic"}, "notes_on_the_results": {"notes": ["The conductivity isn't settled, since at 600 K the calculated widths of its phonons are on average 9.4% of their frequencies, and we trust this perturbation theory only up to 8%. The fitted force constants give no imaginary phonon.", "The solution itself came to 0.98 W/(m K), as a mean over directions. That and the figures below may be far off, and count as no values. In our tests, crystals that were too anharmonic mostly came out at 0.4 to 0.9 times their measured conductivities, but CuI at 4 times. The force constants were fitted to the forces in 48 randomly displaced supercells, with Born charges found by perturbation theory with PBEsol+U, on the crystal as relaxed in that, with a U of 3.32 eV on Co.", "By direction, the solution came to 0.96 W/(m K) in the plane of a and b, and 1.02 along c.", "The heat capacity is 2.74 MJ/(m³ K). In displacements as large as classical thermal motion's, the cubic forces are 25% of the harmonic ones. The strongest bonds set that figure, which says little of a loosely held atom. Over all the modes, most of which carry little heat, the phonons' widths are on average 9.4% of their frequencies. Four-phonon collisions make 30% of the scattering of those that carry the heat.", "Half of the heat is carried by phonons below 47 cm⁻¹, and nine tenths below 248, in a spectrum that reaches 760 and whose widest gap runs from 585 to 712. Half is carried by free paths of over 2.5 nm, in modes that hold 1.3% of the heat capacity. Half is carried by phonons that are faster than 1.9 km/s, and half by those that live longer than 1.5 ps. These medians follow whichever modes still carry the heat, so more scattering can raise them.", "By frequency, in steps of 50 cm⁻¹ from zero, the shares of the heat are 53, 18, 7, 7, 5, 2, 1, 0, 1 and 5%, with 2% above 500. By branch, counted from the lowest at each wavevector, the first 6 carry 22, 25, 12, 3, 4 and 3%, and the other 51 together 31%.", "These are the 8 modes with the largest shares of the heat on this mesh of 525 wavevectors, each with its number of equivalent wavevectors, its frequency, speed and lifetime, and their joint share: branch 3 at q = (1/5, 0, 0), ×6, 30 cm⁻¹, 4.2 km/s, 5.0 ps, 6.5%; branch 1 at q = (1/5, 0, 0), ×6, 15 cm⁻¹, 2.3 km/s, 10 ps, 3.8%; branch 2 at q = (1/5, 0, 0), ×6, 15 cm⁻¹, 2.3 km/s, 7.9 ps, 3.0%; branch 1 at q = (1/5, 0, 1/7), ×6, 22 cm⁻¹, 2.3 km/s, 8.6 ps, 2.8%; branch 2 at q = (0, 1/5, 1/7), ×6, 21 cm⁻¹, 2.2 km/s, 8.1 ps, 2.5%; branch 3 at q = (0, 0, 1/7), ×2, 31 cm⁻¹, 4.5 km/s, 3.9 ps, 2.1%; branch 2 at q = (1/5, 1/5, 0), ×6, 28 cm⁻¹, 2.3 km/s, 6.6 ps, 2.0%; branch 1 at q = (0, 1/5, 1/7), ×6, 18 cm⁻¹, 1.9 km/s, 6.5 ps, 1.6%. The modes nearest Γ also stand for the longer waves that the mesh misses, so their shares, and those of the lowest frequencies, depend on the mesh. The four-phonon rates are sampled at random, so the lifetime and share of a mode that is scattered mostly that way can be far off.", "It would be 22% higher without four-phonon scattering, the same with one isotope of each element, and the same by relaxation times, which treat every collision as resisting the flow. Tunnelling between modes gives 57% of it, or 0.56 W/(m K), which is left out of the shares of the heat above. Our own correction for the longest sound waves, which phono3py's mesh samples poorly, gives 5% of the conductivity. In grains of 100 nm, whose walls scatter every phonon, it is 0.95 W/(m K), or 97% as much. Of the heat in those grains, tunnelling aside, half is carried below 50 cm⁻¹ and nine tenths below 267, and the lowest three branches carry 57%. With the bulk crystal's tunnelling, the conductivity within such a grain is 0.93 W/(m K) along a, 0.93 along b and 0.99 along c. Tunnelling isn't calculated again for the mean values without four-phonon scattering, with one isotope of each element and in grains, but is held at 0.56 W/(m K).", "By the fitted force constants, the lowest optical mode at Γ is 35 cm⁻¹, with 49% of its kinetic energy on F (27% on F2 and 22% on F1), 38% on Sb (23% on Sb2 and 15% on Sb1) and 12% on O; and the lowest mode of the waves that double the cell, at q = (0, 0, 3/2) ≡ (0, 1, 1/2), is 38 cm⁻¹, moving the atoms mostly perpendicular to c, with 48% of its kinetic energy on Sb (48% on Sb2) and 36% on F (24% on F2 and 12% on F1). Under 40 cm⁻¹ the fit can be off by tens of cm⁻¹, and can hide a weak instability.", "At 600 K its phonons are strongly damped. Heat then also shifts their frequencies, which is left out, and can change the value by a third or more.", "A separate calculation of its harmonic spectrum, by frozen waves, found no imaginary mode at its own wavevectors.", "The remaining notes are on the crystal's structure and ground state.", "The crystal's relaxation began in space group I-43m with 19 atoms in the primitive cell, and didn't keep that symmetry."]}, "run_times": {"this_property": ["Drawing of randomly displaced supercells: 4 s on 4 vCPUs (AMD EPYC).", "r²SCAN+U single point, 46 runs (spin-polarised): from 97 s (114 atoms, 4 k-points) to 27 min (190 atoms, 4 k-points) on 16 vCPUs, summing to 6.9 h.", "r²SCAN+U single point (190 atoms, 4 k-points, spin-polarised): 11 min on 32 vCPUs (AMD EPYC).", "r²SCAN+U single point, with its SCF unconverged, 5 runs (spin-polarised): from 20 min (152 atoms, 2 k-points) to 64 min (152 atoms, 4 k-points) on 16 vCPUs (AMD EPYC), summing to 3.6 h.", "r²SCAN+U single point, 5 runs (spin-polarised): from 47 min (152 atoms, 4 k-points) to 3.2 h (190 atoms, 2 k-points) on 32 vCPUs, summing to 8.2 h.", "PBEsol+U single point, 2 runs (38 atoms, 3×3×3 k-mesh, spin-polarised): 31 to 81 s each on 4 vCPUs (AMD EPYC).", "PBEsol+U single point (38 atoms, 81 k-points, spin-polarised): 32 s on 16 vCPUs (AMD EPYC).", "PBEsol+U search for the lowest filling of the orbitals (38 atoms, 4 k-points, spin-polarised, light settings): 4.8 min on 4 vCPUs (AMD EPYC).", "PBEsol+U relaxation (38 atoms, 3×3×3 k-mesh, spin-polarised, 6 steps): 31 s on 16 vCPUs (AMD EPYC).", "PBEsol+U single point with band energies, 2 runs (38 atoms, 81 k-points, spin-polarised): 55 s (bands at 22 k-points) and 61 s (bands at 35 k-points) on 16 vCPUs (AMD EPYC).", "PBEsol+U DFPT permittivity and Born charges with their ground state (38 atoms, 32 k-points, 32-point k-mesh for the field's response in a reduced basis, spin-polarised): 7.0 min on 32 vCPUs (AMD EPYC).", "phono3py and FourPhonon, phonon Boltzmann transport with three-phonon scattering and randomly sampled four-phonon processes, after a fit of force constants to given forces (19 atoms, 525 three-phonon q-points): 8.6 min on 16 vCPUs (Intel Xeon).", "Together these used 444 vCPU-hours."]}}